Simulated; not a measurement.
{"subject": "A step of wet etching: the Si–N bond of Si(CH₂SiH₃)(OH)₂–NHSiH₃, attacked in water by HF with H₃O⁺, with 3 further water molecules", "context": "The cluster is a free molecule that stands for one site of SiCN, with no lattice to hold it. The etchant is met in acidified HF. Clusters and etchants are crossed systematically, so this needn't be a workable etch, and one step's rate isn't a film's etch rate.", "cluster_smiles": "O[Si:1](O)(C[SiH3])[NH:2][SiH3]", "etchant_smiles": "[FH:3].[OH3+]", "numbered_atoms": "1 is the centre, 2 leaves it, and 3 or an atom like it attacks. Protons on N, O, S and halogens are free to move, so the names are of the starting forms.", "total_charge": 1, "method": {"search": "A learned potential (OrbMol-v2), with a correction for the solvent that we fitted to DFT, searched at random for the complexes, intermediates and saddles, with protons passing directly or by way of the other molecules. It kept only paths on which the named etchant breaks the named bond, though a water may bind the centre too, and which leave the cluster's other bonds whole. So an attack by another of the molecules, on another bond or on a capping group may be faster. Most of that search ran on a quicker network that we taught to copy the potential, which then refined the lowest. All structures are closed shells, so no path by way of radicals, or of the solid's own electrons and holes, was searched.", "structures_and_vibrations": "B3LYP-D4 in PySCF, in a C-PCM continuum of water with SMD's radii (but at least 2 Å for metals), then converged the lowest candidates, followed each saddle downhill to both its ends by relaxations in short steps, and gave the vibrations, by differences of its forces. Its basis is def2-SVP on H to F, and def2-TZVP on heavier atoms without the main groups' f functions, with diffuse functions on N, chalcogens and halogens. Every structure, vibration and energy here is from DFT or beyond. ", "energies": "Final energies are single points by PySCF, in the def2-TZVPD basis with density fitting, in SMD's continuum of water at 25 °C, with SMD18's radii for Br and I and at least 2 Å for each metal. Elements past Kr have def2's scalar-relativistic core potentials, and there is no other relativity, no spin–orbit coupling and no counterpoise correction. The second continuum is C-PCM, with 1.2 times the van der Waals radii (1.32 Å for H, and at least 2.4 Å for metals) and no surface tensions. The values in a vacuum are on the same structures. There most ions with two or more negative charges don't bind their last electrons, which only the basis holds in. CCSD(T) is a composite estimate of its basis limit in a vacuum, with ωB97M-V's solvation energy added: Hartree–Fock in quadruple zeta, MP2's correlation extrapolated from triple and quadruple zeta (both by PySCF), and Psi4's DLPNO-CCSD(T) less its local MP2 in triple zeta, with its normal cut-offs, but for a tight one on pairs and looser ones on triples. The bases are jun-cc-pV(n+d)Z for H, B to F and Al to Cl, cc-pwCVnZ for the d block, and aug-cc-pwCVnZ less its highest diffuse shell for the heavier p block, with core potentials from Cu on. The d block's outer cores and the heavier p block's d shells are correlated, and other cores are frozen. On 14 small reactions of ours, the local approximation was 0.014 eV (0.6% of their mean size) from canonical CCSD(T) on average, and at most 0.04 eV (3%), and bound every complex a little too weakly.", "charges_and_bond_orders": "Charges, Wiberg's bond orders (both in intrinsic atomic orbitals) and frontier levels are ωB97M-V's in SMD. Atoms are numbered by their lines in that point's own structure, and angles are in degrees.", "free_energies": "A free energy adds to each method's energy the zero-point and thermal terms of a rigid rotor and harmonic oscillator, with Grimme's free-rotor entropy for soft modes, at 1 mol/L. Each state is the lowest arrangement that was found for it, with no symmetry number or entropy of conformers, so values are for one bond. Changes of conformer and of hydrogen bonds, the moves of protons away from an intermediate's centre or within the reactants' and products' complexes, and a metal's uptake of water are all taken to be fast.", "barriers_and_rates": "The barrier is the largest rise in free energy along the path, from the separate reactants, their complex, or any intermediate that is reached before that rise's top. B3LYP-D4, with estimated thermal terms, judges which minima off the path are so reached. But where such a minimum seemed deep enough to raise the barrier, and its way in lay within about 30 kJ/mol of that top, ωB97M-V at 25 °C settles it for all methods. Every method's barrier is along the path that is lowest by ωB97M-V, which needn't be its own lowest. Rates are Eyring's, with no tunnelling or recrossing. The continuum is that of pure water at 25 °C at every temperature, which is a rough stand-in for a hot or concentrated bath, and its own entropy is counted in the energy. Bringing molecules together costs a gas's entropy here, so a barrier from the separate reactants probably grows too fast with temperature, by roughly 15 kJ/mol in 100 K, and these rates give no reliable activation energy."}, "known_errors": "These calculations missed their check against measurements, in every method. On 31 measured rates of molecules in water, ωB97M-V's barriers are 13 kJ/mol (17%) off on average, which is over a hundredfold in rate. It orders 49 of 53 clearly different pairs of molecules' rates rightly, but its differences are about as far off as the measured ones are large. Against 19 etch rates of Si, Ge and their compounds, each taken as one site's barrier, it's 27 kJ/mol (30%) off, and orders only 16 of 21 clear pairs rightly, so it doesn't predict selectivities. Its 22 activation energies are 30 kJ/mol (51%) too low on average. No molecule tested an oxidation, fluoride's attack on Si, or any bond of Si or Ge but Si–O, and nothing tested HfO₂, ZrO₂, a low-k film or any III–V compound but AlN. For Si–N bonds, ωB97M-V's barriers are 38 kJ/mol (40%) too low on average against six etch rates of silicon nitride, and they wrongly make it faster than silica in dilute HF. In our own tests, three new searches in place of the one, with an earlier and less thorough way of following them up, moved 102 barriers by 4 kJ/mol (6%) on average, 13 of them by over 10, and by at most 26. Converging and vibrating the structures again in a triple-zeta basis on every atom moved 21 smaller cases' barriers by 1.2 kJ/mol (1.4%) on average, and by at most 4. The forces leave out the grid's response. Adding it, on a finer grid, moved 34 structures' free energies by 0.3 kJ/mol on average (0.4% of a typical barrier), and by at most 3.", "separate_reactants": {"about": "The zero of every level is the cluster alone at 1 mol/L, and the etchant together with its waters at 1 mol/L, each in the continuum. That leaves out the coming together of HF and H₃O⁺ from a dilute bath, whose free energy is +21 kJ/mol by ωB97M-V at 1 mol/L, from three waters round each.", "cluster": {"centre": "Si2", "centre's_charge": 1.8, "centre's_neighbours": [{"atoms": "Si2–N6", "group": "NH(Si), which leaves", "length_ang": 1.714, "bond_order": 0.77, "charge": -1.21, "hydrogen_bonds_accepted": 0}, {"atoms": "Si2–O1", "group": "OH", "length_ang": 1.656, "bond_order": 0.73, "charge": -0.91, "hydrogen_bonds_accepted": 0, "angle_from_the_leaving_atom": 102}, {"atoms": "Si2–O3", "group": "OH", "length_ang": 1.655, "bond_order": 0.76, "charge": -0.91, "hydrogen_bonds_accepted": 0, "angle_from_the_leaving_atom": 111}, {"atoms": "Si2–C4", "group": "CH₂(Si)", "length_ang": 1.851, "bond_order": 0.77, "charge": -1.14, "angle_from_the_leaving_atom": 115}], "highest_filled_eV": -9.756, "lowest_empty_eV": 0.785}, "etchant_with_its_waters": {"molecules": "HF + H₃O⁺ + 3 H₂O", "highest_filled_eV": -12.274, "imaginary_modes_counted_as_real_per_cm": ["30i"]}}, "mechanism": "associative: the centre takes a new group, and the bond breaks afterwards", "lowest_path_found": [{"point": "the reactants' complex", "molecules": "Si₃CH₁₂NO₂⁺ + F⁻ + H₃O⁺ + 3 H₂O", "free_energy_at_25_C_kJ_per_mol": {"ωB97M-V": 16.5, "PBE0-D3(BJ)": 12.7, "r²SCAN-D4": 11.9, "LC-ωPBE-D3(BJ)": 17.9, "ωB97M-V in C-PCM": 16.3}, "energy_without_thermal_terms_by_ωB97M-V_kJ_per_mol": -63.7, "centre": "Si2", "centre's_charge": 1.78, "centre's_neighbours": [{"atoms": "Si2–N6", "group": "NH₂(Si), which leaves", "length_ang": 1.852, "bond_order": 0.56, "charge": -0.96, "hydrogen_bonds_accepted": 0}, {"atoms": "Si2–O1", "group": "OH", "length_ang": 1.632, "bond_order": 0.79, "charge": -0.89, "hydrogen_bonds_accepted": 1, "angle_from_the_leaving_atom": 103}, {"atoms": "Si2–O3", "group": "OH", "length_ang": 1.616, "bond_order": 0.85, "charge": -0.92, "hydrogen_bonds_accepted": 0, "angle_from_the_leaving_atom": 106}, {"atoms": "Si2–C4", "group": "CH₂(Si)", "length_ang": 1.829, "bond_order": 0.84, "charge": -1.12, "angle_from_the_leaving_atom": 110}]}, {"point": "saddle 1", "what": "Between the two ends of its descents, Si2–F8 forms.", "unstable_mode_per_cm": "172i", "that_mode_mostly_changes": ["Si2–F8", "O9–H24"], "free_energy_at_25_C_kJ_per_mol": {"ωB97M-V": 23.2, "PBE0-D3(BJ)": 28.0, "r²SCAN-D4": 25.2, "LC-ωPBE-D3(BJ)": 27.0, "ωB97M-V in C-PCM": 16.9}, "energy_without_thermal_terms_by_ωB97M-V_kJ_per_mol": -44.4, "centre": "Si2", "centre's_charge": 1.78, "centre's_neighbours": [{"atoms": "Si2–N6", "group": "NH₂(Si), which leaves", "length_ang": 1.884, "bond_order": 0.51, "charge": -0.94, "hydrogen_bonds_accepted": 0}, {"atoms": "Si2–O1", "group": "OH", "length_ang": 1.639, "bond_order": 0.77, "charge": -0.89, "hydrogen_bonds_accepted": 0, "angle_from_the_leaving_atom": 93}, {"atoms": "Si2–O3", "group": "OH", "length_ang": 1.631, "bond_order": 0.78, "charge": -0.88, "hydrogen_bonds_accepted": 1, "angle_from_the_leaving_atom": 98}, {"atoms": "Si2–C4", "group": "CH₂(Si)", "length_ang": 1.839, "bond_order": 0.82, "charge": -1.12, "angle_from_the_leaving_atom": 102}, {"atoms": "Si2–F8", "group": "F", "length_ang": 2.42, "bond_order": 0.14, "charge": -0.61, "hydrogen_bonds_accepted": 1, "angle_from_the_leaving_atom": 170}], "other_changing_bonds": [{"atoms": "O9–H24", "length_ang": 1.177, "bond_order": 0.45}], "other_imaginary_modes_counted_as_real_per_cm": ["9i"]}, {"point": "intermediate 1", "what": "an adduct", "molecules": "Si₃CH₁₂NO₂F + H₃O⁺ + 3 H₂O", "free_energy_at_25_C_kJ_per_mol": {"ωB97M-V": -11.6, "PBE0-D3(BJ)": -6.9, "r²SCAN-D4": -9.7, "LC-ωPBE-D3(BJ)": -8.3, "ωB97M-V in C-PCM": 0.9}, "energy_without_thermal_terms_by_ωB97M-V_kJ_per_mol": -100.6, "centre": "Si2", "centre's_charge": 1.8, "centre's_neighbours": [{"atoms": "Si2–N6", "group": "NH₂(Si), which leaves", "length_ang": 2.041, "bond_order": 0.39, "charge": -0.93, "hydrogen_bonds_accepted": 0}, {"atoms": "Si2–O1", "group": "OH", "length_ang": 1.681, "bond_order": 0.7, "charge": -0.86, "hydrogen_bonds_accepted": 1, "angle_from_the_leaving_atom": 84}, {"atoms": "Si2–O3", "group": "OH", "length_ang": 1.705, "bond_order": 0.65, "charge": -0.84, "hydrogen_bonds_accepted": 2, "angle_from_the_leaving_atom": 85}, {"atoms": "Si2–C4", "group": "CH₂(Si)", "length_ang": 1.865, "bond_order": 0.78, "charge": -1.11, "angle_from_the_leaving_atom": 92}, {"atoms": "Si2–F8", "group": "F", "length_ang": 1.705, "bond_order": 0.52, "charge": -0.64, "hydrogen_bonds_accepted": 0, "angle_from_the_leaving_atom": 174}]}, {"point": "saddle 2", "what": "Between the two ends of its descents, Si2–N6 breaks.", "unstable_mode_per_cm": "39i", "that_mode_mostly_changes": ["Si2–N6"], "free_energy_at_25_C_kJ_per_mol": {"ωB97M-V": -7.0, "PBE0-D3(BJ)": 0.2, "r²SCAN-D4": -4.6, "LC-ωPBE-D3(BJ)": 3.1, "ωB97M-V in C-PCM": -6.4}, "energy_without_thermal_terms_by_ωB97M-V_kJ_per_mol": -83.6, "centre": "Si2", "centre's_charge": 1.88, "centre's_neighbours": [{"atoms": "Si2–N6", "group": "NH₂(Si), which leaves", "length_ang": 2.804, "bond_order": 0.1, "charge": -1.0, "hydrogen_bonds_accepted": 0}, {"atoms": "Si2–O1", "group": "OH", "length_ang": 1.653, "bond_order": 0.73, "charge": -0.86, "hydrogen_bonds_accepted": 1, "angle_from_the_leaving_atom": 77}, {"atoms": "Si2–O3", "group": "OH", "length_ang": 1.649, "bond_order": 0.73, "charge": -0.87, "hydrogen_bonds_accepted": 1, "angle_from_the_leaving_atom": 76}, {"atoms": "Si2–C4", "group": "CH₂(Si)", "length_ang": 1.844, "bond_order": 0.8, "charge": -1.12, "angle_from_the_leaving_atom": 81}, {"atoms": "Si2–F8", "group": "F", "length_ang": 1.643, "bond_order": 0.6, "charge": -0.6, "hydrogen_bonds_accepted": 0, "angle_from_the_leaving_atom": 176}]}, {"point": "the products' complex", "molecules": "Si₂CH₇O₂F + SiH₆N⁺ + 4 H₂O", "free_energy_at_25_C_kJ_per_mol": {"ωB97M-V": -71.2, "PBE0-D3(BJ)": -68.1, "r²SCAN-D4": -66.8, "LC-ωPBE-D3(BJ)": -63.7, "ωB97M-V in C-PCM": -83.9}, "energy_without_thermal_terms_by_ωB97M-V_kJ_per_mol": -142.9, "centre": "Si2", "centre's_charge": 1.89, "centre's_neighbours": [{"atoms": "Si2–N6", "group": "NH₃(Si), which leaves", "length_ang": 3.852, "bond_order": 0, "charge": -0.79, "hydrogen_bonds_accepted": 0}, {"atoms": "Si2–O1", "group": "OH", "length_ang": 1.633, "bond_order": 0.77, "charge": -0.92, "hydrogen_bonds_accepted": 1}, {"atoms": "Si2–O3", "group": "OH", "length_ang": 1.628, "bond_order": 0.79, "charge": -0.94, "hydrogen_bonds_accepted": 0}, {"atoms": "Si2–C4", "group": "CH₂(Si)", "length_ang": 1.836, "bond_order": 0.8, "charge": -1.14}, {"atoms": "Si2–F8", "group": "F", "length_ang": 1.627, "bond_order": 0.61, "charge": -0.59, "hydrogen_bonds_accepted": 0}]}], "barrier": {"at_25_C_kJ_per_mol": {"ωB97M-V": 23.2, "PBE0-D3(BJ)": 28.0, "r²SCAN-D4": 25.2, "LC-ωPBE-D3(BJ)": 27.0, "ωB97M-V in C-PCM": 16.9}, "range_over_the_methods_kJ_per_mol": 11.1, "that_range_as_percent_of_ωB97M-V's_barrier": 48, "by_ωB97M-V_it_runs": "from the separate reactants to saddle 1", "its_parts_by_ωB97M-V_kJ_per_mol": {"energy_in_a_vacuum": -104.7, "the_continuum": 60.3, "zero_point_energy": 13.9, "thermal_enthalpy": 0.5, "minus_T_times_entropy": 53.1}, "the_same_rise_by_the_structures'_B3LYP-D4_kJ_per_mol": 27.3}, "rates": [{"celsius": 25, "barrier_by_ωB97M-V_kJ_per_mol": 23.2, "log10_of_the_rate_per_second_with_1_mol_per_L_of_etchant_with_its_parts_together": {"ωB97M-V": 8.7, "PBE0-D3(BJ)": 7.9, "r²SCAN-D4": 8.4, "LC-ωPBE-D3(BJ)": 8.1, "ωB97M-V in C-PCM": 9.8}}, {"celsius": 80, "barrier_by_ωB97M-V_kJ_per_mol": 33.5, "log10_of_the_rate_per_second_with_1_mol_per_L_of_etchant_with_its_parts_together": {"ωB97M-V": 7.9, "PBE0-D3(BJ)": 7.2, "r²SCAN-D4": 7.6, "LC-ωPBE-D3(BJ)": 7.4, "ωB97M-V in C-PCM": 8.8}}], "net_reaction": {"about": "That bond's reaction with the neutral reagent, between separate molecules in the continuum with no explicit water, each at 1 mol/L but for water, which is pure. Against eight measured equilibria, ωB97M-V's net reactions are 28 kJ/mol (109%) too favourable for the four in which HF replaces a borate's OH, and 6 (47%) off on average for the rest. Against the NBS tables (Wagman et al., J. Phys. Chem. Ref. Data 11, Suppl. 2, 1982), ωB97M-V in SMD hydrates a lone HF 14 kJ/mol (43%) too weakly, and a water 4 kJ/mol (16%) too strongly, which by itself makes the side with HF too high.", "smiles": "F + O[Si](O)(C[SiH3])N[SiH3] >> N[SiH3] + O[Si](O)(F)C[SiH3]", "free_energy_at_25_C_kJ_per_mol": {"ωB97M-V": -76.6, "PBE0-D3(BJ)": -71.6, "r²SCAN-D4": -81.1, "LC-ωPBE-D3(BJ)": -70.3, "CCSD(T)": -75.4, "ωB97M-V in C-PCM": -78.3}, "energy_without_thermal_terms_by_ωB97M-V_kJ_per_mol": -68.1}, "other_saddles_or_held_points": {"about": "These are the structures' own B3LYP-D4 energies, with no thermal terms, above the reactants' complex. None is on the paths above.", "list": [{"between": ["intermediate 1", "an adduct"], "is_a_saddle": true, "energy_kJ_per_mol": 14.1, "changing_bonds_ang": ["O–H 1.21", "O–H 1.20"]}, {"between": ["the products' complex", "an adduct"], "is_a_saddle": true, "energy_kJ_per_mol": 25.3, "changing_bonds_ang": ["O–H 1.44", "Si–N 2.47", "O–H 1.06"]}, {"between": ["the reactants' complex", "the products' complex"], "is_a_saddle": true, "energy_kJ_per_mol": 47.6, "changing_bonds_ang": ["Si–N 1.95", "Si–F 2.21", "F–H 1.13", "O–H 1.22"]}, {"between": ["the reactants' complex", "an adduct"], "is_a_saddle": true, "energy_kJ_per_mol": 56.9, "changing_bonds_ang": ["Si–F 2.15", "F–H 1.19", "O–H 1.16"]}]}, "starts_in_the_search": 9382, "series": ["Si(OH)₂R–NHSiH₃, in which what changes is the group R on the centre", "Si(CH₂SiH₃)(OH)₂–NHSiH₃ with each etchant"], "structures_ang": {"the separate cluster": ["O 1.724 0.617 -0.516", "Si 0.727 -0.699 -0.399", "O 1.477 -2.098 -0.866", "C -0.741 -0.536 -1.515", "Si -1.819 0.973 -1.259", "N 0.370 -0.731 1.277", "Si 0.544 0.531 2.450", "H 1.904 0.996 -1.389", "H 2.237 -2.396 -0.343", "H -1.373 -1.432 -1.381", "H -0.397 -0.545 -2.565", "H -2.964 0.970 -2.208", "H -1.047 2.224 -1.479", "H -2.369 1.009 0.122", "H -0.027 -1.601 1.632", "H 0.018 1.818 1.931", "H -0.223 0.139 3.658", "H 1.958 0.762 2.850"], "the reactants' complex": ["O -0.301 0.151 1.056", "Si 0.848 0.623 -0.003", "O 1.552 -0.565 -0.842", "C 2.098 1.679 0.814", "Si 3.162 0.862 2.136", "N -0.096 1.619 -1.246", "Si -1.265 2.911 -0.667", "F 0.126 -2.381 -1.964", "O -1.067 -3.128 -0.011", "O -2.533 -0.946 0.000", "O 0.411 -2.459 2.019", "O -1.579 -0.422 -2.486", "H -1.167 -0.223 0.740", "H 1.028 -1.288 -1.299", "H 2.774 2.078 0.037", "H 1.590 2.542 1.278", "H 3.948 -0.257 1.558", "H 4.101 1.859 2.707", "H 2.312 0.328 3.230", "H -0.642 0.929 -1.832", "H -1.562 3.746 -1.845", "H -0.568 3.658 0.396", "H -2.446 2.185 -0.172", "H -0.511 -2.854 -0.887", "H -0.469 -2.965 0.797", "H 0.577 2.036 -1.908", "H -1.773 -2.415 0.054", "H -2.459 -0.689 -0.951", "H -3.446 -0.778 0.279", "H 0.215 -1.500 1.983", "H 0.088 -2.758 2.884", "H -1.967 -0.367 -3.373", "H -0.980 -1.212 -2.481"], "saddle 1": ["O 0.115 -1.886 -0.659", "Si -0.687 -0.679 0.108", "O 0.263 0.409 0.865", "C -2.351 -0.129 -0.450", "Si -3.233 -1.283 -1.641", "N -1.093 -1.755 1.599", "Si 0.258 -2.796 2.280", "F 0.043 0.350 -1.957", "O 1.093 2.443 -1.791", "O -0.050 3.078 0.579", "O 3.048 0.226 0.851", "O 3.586 1.868 -1.243", "H 0.507 -1.620 -1.507", "H 0.109 1.384 0.768", "H -2.262 0.858 -0.931", "H -2.989 -0.006 0.443", "H -4.597 -0.773 -1.931", "H -2.487 -1.397 -2.919", "H -3.355 -2.639 -1.045", "H -1.456 -1.139 2.341", "H 1.499 -2.010 2.178", "H 0.279 -4.025 1.470", "H -0.113 -3.064 3.684", "H 0.576 1.390 -1.889", "H 0.713 2.832 -0.962", "H -1.890 -2.369 1.371", "H 2.073 2.279 -1.597", "H 0.422 3.622 1.230", "H -0.958 3.424 0.560", "H 2.064 0.231 0.881", "H 3.287 -0.700 0.695", "H 4.114 2.614 -0.919", "H 3.471 1.263 -0.463"], "intermediate 1": ["O -1.379 -1.871 0.190", "Si 0.081 -1.247 0.740", "O 1.200 -0.732 -0.439", "C 0.404 -0.828 2.528", "Si 2.098 -0.095 2.861", "N -0.813 0.558 0.415", "Si -2.507 0.764 1.006", "F 0.811 -2.785 0.826", "O -2.083 -1.227 -2.432", "O 0.182 2.292 -2.581", "O 2.130 1.929 -0.742", "O 0.217 -0.225 -2.874", "H -1.441 -2.838 0.236", "H 1.937 -1.354 -0.554", "H 0.335 -1.757 3.117", "H -0.338 -0.127 2.944", "H 3.175 -0.969 2.328", "H 2.225 1.239 2.219", "H 2.318 0.075 4.321", "H -0.801 0.750 -0.595", "H -2.674 -0.018 2.245", "H -2.706 2.205 1.282", "H -3.412 0.311 -0.065", "H -0.737 -0.618 -2.785", "H 0.497 2.810 -3.338", "H -2.278 -2.023 -2.950", "H -1.945 -1.537 -1.505", "H 0.907 2.331 -1.901", "H 0.675 -0.470 -2.015", "H 2.082 2.364 0.123", "H 1.891 0.994 -0.564", "H 0.156 0.813 -2.849", "H -0.206 1.287 0.808"], "saddle 2": ["O -1.661 0.909 0.682", "Si -0.160 1.301 0.110", "O 0.920 0.067 0.285", "C -0.061 2.273 -1.454", "Si 1.507 2.065 -2.468", "N -1.042 -0.649 -1.702", "Si -2.705 -0.467 -2.184", "F 0.369 2.361 1.248", "O 1.684 -2.127 3.214", "O -2.178 -1.657 1.601", "O 2.823 0.186 2.179", "O 0.236 -2.309 1.121", "H -2.040 1.518 1.336", "H 1.649 0.207 0.951", "H -0.137 3.339 -1.175", "H -0.920 2.055 -2.106", "H 1.514 3.026 -3.601", "H 1.596 0.690 -3.022", "H 2.712 2.314 -1.635", "H -2.828 -2.100 1.033", "H -2.966 0.961 -2.485", "H -3.558 -0.919 -1.060", "H -3.071 -1.253 -3.395", "H 2.339 -2.833 3.334", "H 2.198 -1.326 2.956", "H -0.348 -0.554 -2.446", "H 0.785 -2.336 1.996", "H -2.113 -0.735 1.254", "H -0.759 -2.155 1.353", "H 3.736 0.135 1.854", "H 2.801 0.973 2.749", "H 0.518 -1.440 0.686", "H -0.839 -1.520 -1.209"], "the products' complex": ["O -0.936 -0.738 0.819", "Si -1.179 -1.810 -0.389", "O -0.451 -1.367 -1.775", "C -0.609 -3.479 0.123", "Si 1.230 -3.653 0.466", "N 1.392 0.931 0.458", "Si 3.144 0.475 0.623", "F -2.781 -1.842 -0.670", "O -2.179 2.538 -1.634", "O -2.117 1.638 0.953", "O 0.189 1.228 -2.099", "O 0.121 3.014 1.871", "H -1.448 0.120 0.868", "H -0.236 -0.413 -1.954", "H -0.875 -4.203 -0.668", "H -1.162 -3.774 1.031", "H 1.685 -2.627 1.441", "H 1.529 -4.995 1.029", "H 2.015 -3.482 -0.783", "H 0.739 0.174 0.747", "H 3.356 -0.671 -0.279", "H 3.915 1.665 0.216", "H 3.348 0.127 2.041", "H 1.109 1.148 -0.525", "H 1.101 1.761 1.032", "H -2.193 3.504 -1.729", "H -2.911 2.219 -2.188", "H -2.987 1.688 1.377", "H -2.239 1.987 0.036", "H 0.610 1.500 -2.928", "H -0.634 1.767 -2.015", "H 0.202 2.971 2.836", "H -0.749 2.597 1.666"]}, "run_times": ["search by a learned potential (OrbMol-v2) plus a model of solvation (33 atoms): 847 s on 32 vCPUs (AMD EPYC).", "convergence of saddles, with the descents to their ends, by B3LYP-D4 in C-PCM water, in PySCF, 6 runs (33 atoms): 380 to 1,069 s each on 16 vCPUs (AMD EPYC, Intel Xeon).", "relaxation of the lowest candidates by B3LYP-D4 in C-PCM water, in PySCF, 4 runs (33 atoms): 500 to 618 s each on 16 vCPUs (AMD EPYC, Intel Xeon).", "vibrations by B3LYP-D4 in C-PCM water, in PySCF, 5 runs (33 atoms): 773 to 977 s each on 32 vCPUs (AMD EPYC).", "def2-TZVPD single points in PySCF, in four functionals in SMD water, and in ωB97M-V also in C-PCM and a vacuum, 9 runs (33 atoms): 663 to 901 s each on 8 vCPUs (AMD EPYC, Intel Xeon).", "search by a learned potential (OrbMol-v2) plus a model of solvation, 4 runs (13 to 18 atoms): 39 to 392 s each on 16 vCPUs (AMD EPYC, Intel Xeon).", "relaxation of the lowest candidates by B3LYP-D4 in C-PCM water, in PySCF (18 atoms): 223 s on 8 vCPUs (AMD EPYC).", "vibrations by B3LYP-D4 in C-PCM water, in PySCF (18 atoms): 230 s on 16 vCPUs (Intel Xeon).", "relaxation of the lowest candidates by B3LYP-D4 in C-PCM water, in PySCF, 8 runs (2 to 15 atoms): 12 to 165 s each on 4 vCPUs (AMD EPYC, Intel Xeon).", "vibrations by B3LYP-D4 in C-PCM water, in PySCF, 4 runs (2 to 15 atoms): 7 to 311 s each on 4 vCPUs (AMD EPYC).", "search by a learned potential (OrbMol-v2) plus a model of solvation, 2 runs (2 to 7 atoms): 11 to 22 s each on 4 vCPUs (AMD EPYC).", "def2-TZVPD single points in PySCF, in four functionals in SMD water, and in ωB97M-V also in C-PCM and a vacuum, 5 runs (2 to 18 atoms): 11 to 272 s each on 4 vCPUs (AMD EPYC, Intel Xeon)."]}